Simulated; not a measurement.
{"formula": "Pu(SeO3)2", "space_group": "P2_1/c", "property": "magnetic ground state among collinear orders", "method": {"name": "r²SCAN", "program": "dft", "known_error": "On compounds of Ce, Yb and the actinides in our tests, it told rightly whether a magnet has a net moment or is an antiferromagnet in 29 of 41, and gave moments to 30 of 43 that have no magnetic order."}, "notes": ["The moments are spins alone, and a site's is that within a sphere whose radius is about 0.4 of its atom's shortest bond.", "The values with spin–orbit coupling rest on a further run, with no atom moved and the spins started along c. All the others leave it out. A small change in an actinide's spin doesn't show that the coupling matters little.", "A partly filled 5f shell has several states in r²SCAN, and a calculation can end in one that is up to 0.1 eV per atom above the lowest, with another gap and another ranking of the magnetic orders.", "The moments on plutonium are the spins alone, without the orbital moment, which opposes the spin and is usually as large or larger. The real moments on plutonium, and their order, may be quite different, or they may vanish.", "r²SCAN puts the filled 5f levels of plutonium too high and the empty ones too low, so the real gap may be much wider than r²SCAN's, as it was by 1.5 to 2 eV in our tests of three dioxides."], "caution": "Some of these results are doubtful; see the notes after them.", "structure": {"cell": {"a": 7.027, "b": 10.755, "c": 8.54, "beta": 125.18}, "sites": [["Pu", "4e", 0.2455, 0.0969, 0.4894], ["Se", "4e", 0.1969, 0.7134, 0.9291], ["Se", "4e", 0.2872, 0.0729, 0.0664], ["O", "4e", 0.0127, 0.5998, 0.9188], ["O", "4e", 0.0506, 0.7441, 0.1982], ["O", "4e", 0.165, 0.0981, 0.1874], ["O", "4e", 0.3783, 0.5994, 0.9432], ["O", "4e", 0.4158, 0.2145, 0.0996], ["O", "4e", 0.4713, 0.0155, 0.7833]], "relaxed_in": "r²SCAN", "starting_structure": "a calculated one from the Materials Project"}, "values": {"magnetic_order": "ferromagnetic", "kind_of_order_is_decided_in_this_method": true, "net_moment_μB_per_formula_unit": 4.0, "magnetisation_T": 0.35, "site_moments_μB": {"Pu": 3.57}, "with_spin_orbit": {"sizes_of_spin_moments_μB": {"Pu": 3.4}, "net_spin_moment_μB_per_formula_unit": 3.85}, "without_it_on_the_same_k_points": {"sizes_of_spin_moments_μB": {"Pu": 3.57}, "net_spin_moment_μB_per_formula_unit": 4.0}, "list_of_orders": [{"order": "parallel spins", "energy_meV_per_magnetic_atom": 0}, {"order": "spins opposed in all of the Pu–Pu pairs at 4.05 Å, all at 4.12 Å and none at 5.39 Å", "energy_meV_per_magnetic_atom": 0.5}, {"order": "spins opposed in all of the Pu–Pu pairs at 4.05 Å, all at 4.12 Å and half at 5.39 Å", "energy_meV_per_magnetic_atom": 0.6}, {"order": "spins opposed in half of the Pu–Pu pairs at 4.05 Å, half at 4.12 Å and half at 5.39 Å", "energy_meV_per_magnetic_atom": 0.6}]}, "ground_state": {"method": "r²SCAN", "program": "dft", "energy_above_hull_meV_per_atom": 0}, "notes_on_the_results": {"notes": ["By their coarse meshes of k-points, the list's energies can be several meV off.", "The lowest orders that were compared lie within 1 meV per magnetic atom of each other, so in this method the crystal would order only below about 10 K, if at all, unless other pairs of spins couple more strongly.", "This is the lowest state found from 13 collinear starts. The list's distances and energies, per Pu, are from rougher runs with fewer k-points, on the structure relaxed from parallel spins. With the full k-points, and relaxed only where that promised a gain, the best other state lies 0.5 meV per Pu higher. The list leaves out further states, from +0.7 up."]}}